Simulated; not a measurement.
{"formula": "LaYPd4Ge2", "space_group": "P-6m2", "property": "relaxed structure and formation energy", "method": {"name": "r²SCAN", "program": "dft", "known_error": "On alloys and other crystals with few anions or none in our tests, it missed measured formation enthalpies by 0.05 eV per atom and volumes by 1.5% on average. Its competing phases and elements may have used any of our builds. Put on one zero, their energies agreed within 0.13 meV per atom in nine of ten, but about one magnetic run in fifty ended in another state."}, "notes": ["A learned potential took the relaxation's first steps, and DFT finished it. No distortion of lower symmetry was looked for, except any that an order of spins or orbitals brings, so the crystal may be unstable against one.", "The hull is built from a list of measured and predicted phases of these elements, in the same method. Most of those were relaxed by a learned potential and then loosely by DFT, which in a few left the potential's cell as it was.", "In our tests the cohesive energies of 22 transition metals missed by 0.4 eV per atom on average, and a compound carries its elements' errors in proportion.", "The states at the Fermi level are averaged over about 0.1 eV.", "A label such as Pd1 counts that element's sites, in the structure's order.", "Our list of phases has no other structure of this formula, so none was compared."], "structure": {"cell": {"a": 4.389, "c": 9.373}, "sites": [["La", "1a", 0, 0, 0], ["Y", "1d", "1/3", "2/3", 0.5], ["Pd", "2g", 0, 0, 0.3325], ["Pd", "2h", "1/3", "2/3", 0.1886], ["Ge", "2i", "2/3", "1/3", 0.263]], "relaxed_in": "r²SCAN", "before_relaxation": {"source": "a calculated one from the Open Quantum Materials Database", "space_group": "P-6m2", "cell": {"a": 4.443, "c": 9.281}, "sites": [["La", "1a", 0, 0, 0], ["Y", "1d", "1/3", "2/3", 0.5], ["Pd", "2g", 0, 0, 0.3341], ["Pd", "2h", "1/3", "2/3", 0.1804], ["Ge", "2i", "2/3", "1/3", 0.2639]]}}, "values": {"formation_energy_eV_per_atom": -0.829, "energy_above_hull_meV_per_atom": 98, "cohesive_energy_eV_per_atom": 4.86, "band_gap_eV": 0.0, "states_at_fermi_level_per_eV_per_atom": 0.58, "unenhanced_sommerfeld_coefficient_mJ_per_K2_per_mol_of_atoms": 1.37, "density_g_per_cm3": 8.48, "volume_Å3_per_atom": 19.55, "magnetic_order": "none", "dimensions_of_bonding": 3, "is_polar": false, "nearest_neighbours_Å": {"Pd–Ge": 2.62, "Y–Pd": 2.92, "La–Pd": 3.09}, "neighbours": {"La": "8 Pd (6 at 3.09 and 2 at 3.12 Å) and 6 Ge at 3.54 Å", "Y": "8 Pd (2 at 2.92 and 6 at 2.98 Å) and 6 Ge at 3.37 Å", "Pd1": "3 Ge at 2.62 Å, 4 Pd (3 at 2.87 and 1 at 3.14 Å), 3 Y at 2.98 Å and 1 La at 3.12 Å", "Pd2": "3 Ge at 2.63 Å, 3 Pd at 2.87 Å, 1 Y at 2.92 Å and 3 La at 3.09 Å", "Ge": "6 Pd (3 at 2.62 and 3 at 2.63 Å), 3 Y at 3.37 Å and 3 La at 3.54 Å [distorted icosahedron]"}, "lowest_mixture_of_other_formulas": [{"formula": "La2Pd3Ge3", "space_group": "Pmmn", "share_of_atoms": 0.5, "formation_energy_eV_per_atom": -0.944, "structure_is_by_analogy": true}, {"formula": "YPd3", "space_group": "Pm-3m", "share_of_atoms": 0.25, "formation_energy_eV_per_atom": -0.883, "structure_is_from": "the Materials Project"}, {"formula": "YPd2Ge", "space_group": "Pnma", "share_of_atoms": 0.25, "formation_energy_eV_per_atom": -0.938, "structure_is_from": "the Materials Project"}], "energy_above_that_mixture_meV_per_atom": 98}, "notes_on_the_results": {"notes": ["The formation energy is relative to double hcp La, hcp Y (ferromagnetic in r²SCAN, unlike the real metal; the moments lower that metal by about 40 meV per Y atom), fcc Pd (ferromagnetic in r²SCAN, unlike the real metal; the moments lower that metal by about 10 meV per Pd atom) and diamond Ge.", "No lower state came from starting with parallel spins."]}, "run_times": {"relaxation_and_ground_state": ["The learned potential PET-MAD, first guess at the structure, which DFT may not use (8 atoms): 15 s on 4 vCPUs (Intel Xeon).", "r²SCAN single point, 5 runs (8 atoms): from 16 s (256 k-points, light settings) to 36 s (726 k-points) on 4 vCPUs (Intel Xeon), summing to 2.3 min.", "r²SCAN relaxation (8 atoms, 324 k-points, 5 steps): 22 s on 4 vCPUs (AMD EPYC).", "r²SCAN single point with band energies (8 atoms, 405 k-points, bands at 128 k-points): 50 s on 4 vCPUs (Intel Xeon).", "Together these used 15 vCPU-minutes."]}}